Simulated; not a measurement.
{"formula": "Ta7Nb2", "space_group": "P-3m1", "property": "relaxed structure and formation energy", "method": {"name": "r²SCAN", "program": "dft", "known_error": "On alloys and other crystals with few anions or none in our tests, it missed measured formation enthalpies by 0.05 eV per atom and volumes by 1.5% on average. Its competing phases and elements may have used any of our builds. Put on one zero, their energies agreed within 0.13 meV per atom in nine of ten, but about one magnetic run in fifty ended in another state."}, "notes": ["A learned potential took the relaxation's first steps, and DFT finished it. No distortion of lower symmetry was looked for, except any that an order of spins or orbitals brings, so the crystal may be unstable against one.", "The values with spin–orbit coupling rest on a further run, with no atom moved. All the others leave it out.", "The hull is built from a list of measured and predicted phases of these elements, in the same method. Most of those were relaxed by a learned potential and then loosely by DFT, which in a few left the potential's cell as it was.", "In our tests the cohesive energies of 22 transition metals missed by 0.4 eV per atom on average, and a compound carries its elements' errors in proportion.", "The states at the Fermi level are averaged over about 0.1 eV.", "A label such as Ta1 counts that element's sites, in the structure's order.", "The formation energy is relative to bcc Ta and bcc Nb.", "Our list of phases has no other structure of this formula, so none was compared."], "structure": {"cell": {"a": 4.681, "c": 8.559}, "sites": [["Ta", "1a", 0, 0, 0], ["Ta", "2c", 0, 0, 0.3338], ["Ta", "2d", "1/3", "2/3", 0.1137], ["Ta", "2d", "1/3", "2/3", 0.4494], ["Nb", "2d", "1/3", "2/3", 0.781]], "relaxed_in": "r²SCAN", "before_relaxation": {"source": "a guess, made by putting other elements into another crystal's structure, and relaxing or resizing it with learned potentials", "space_group": "P-3m1", "cell": {"a": 4.688, "c": 8.594}, "sites": [["Ta", "1a", 0, 0, 0], ["Ta", "2c", 0, 0, 0.334], ["Ta", "2d", "1/3", "2/3", 0.1128], ["Ta", "2d", "1/3", "2/3", 0.448], ["Nb", "2d", "1/3", "2/3", 0.7799]]}}, "values": {"formation_energy_eV_per_atom": 0.001, "energy_above_hull_meV_per_atom": 9, "cohesive_energy_eV_per_atom": 7.62, "band_gap_eV": 0.0, "states_at_fermi_level_per_eV_per_atom": 1.23, "unenhanced_sommerfeld_coefficient_mJ_per_K2_per_mol_of_atoms": 2.91, "density_g_per_cm3": 14.85, "volume_Å3_per_atom": 18.05, "magnetic_order": "none", "formation_energy_with_spin_orbit_eV_per_atom": 0.0, "band_gap_with_spin_orbit_eV": 0.0, "states_at_fermi_level_with_spin_orbit_per_eV_per_atom": 1.27, "dimensions_of_bonding": 3, "is_polar": false, "nearest_neighbours_Å": {"Ta–Nb": 2.84, "Ta–Ta": 2.84}, "neighbours": {"Ta1": "8 Ta (2 at 2.86 and 6 at 2.87 Å) and 6 Nb at 3.29 Å", "Ta2": "11 Ta (5 at 2.84 to 2.88 and 6 at 3.28 to 3.29 Å) and 3 Nb at 2.88 Å", "Ta3": "4 Nb at 2.85 Å and 10 Ta (4 at 2.87, 3 at 3.29 and 3 at 3.33 Å)", "Ta4": "10 Ta (7 at 2.84 to 2.88 and 3 at 3.28 Å) and 4 Nb (1 at 2.84 and 3 at 3.35 Å)", "Nb": "14 Ta (8 at 2.84 to 2.88 and 6 at 3.29 to 3.35 Å)"}, "lowest_mixture_of_other_formulas": [{"formula": "Ta", "space_group": "P-42_1m", "share_of_atoms": 0.63, "formation_energy_eV_per_atom": -0.01, "lies_below_the_elements_reference": true, "structure_is_from": "the Materials Project"}, {"formula": "Ta2Nb3", "space_group": "C2/m", "share_of_atoms": 0.37, "formation_energy_eV_per_atom": -0.005, "structure_is_by_analogy": true}], "energy_above_that_mixture_meV_per_atom": 9}, "notes_on_the_results": {"notes": ["The relaxed crystal is itself among the listed phases, one built by analogy with a form of Ta₄Nb₂W₃.", "No lower state came from starting with parallel or opposed spins."]}, "run_times": {"relaxation_and_ground_state": ["The learned potential PET-MAD, first guess at the structure, which DFT may not use (9 atoms): 13 s on 4 vCPUs (Intel Xeon).", "r²SCAN single point, 24 runs (9 atoms): from 7 s (243 k-points, light settings) to 25 s (243 k-points, spin-polarised, light settings) on 4 vCPUs (AMD EPYC), summing to 6.1 min.", "r²SCAN relaxation (9 atoms, 288 k-points, 5 steps): 10 s on 16 vCPUs (AMD EPYC).", "r²SCAN single point with band energies (9 atoms, 375 k-points, bands at 161 k-points): 10 s on 16 vCPUs (AMD EPYC).", "r²SCAN single point with density of states (9 atoms, 144 k-points, 1,152-point k-mesh for the density of states): 17 s on 4 vCPUs (AMD EPYC).", "r²SCAN+SOC single point with density of states (9 atoms, 144 k-points, 1,152-point k-mesh for the density of states): 18 s on 16 vCPUs (AMD EPYC).", "Together these used 37 vCPU-minutes."]}}